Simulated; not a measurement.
{"formula": "Ni3Pd3Pt2", "space_group": "Immm", "property": "magnetic ground state among collinear orders", "method": {"name": "r²SCAN", "program": "dft", "known_error": "On metals of V to Ni other than oxides and halides in our tests, it told rightly whether a magnet has a net moment or is an antiferromagnet in 82 of 96, made strong magnets' net moments 14% too large on average, and gave moments to 13 of 22 that have no magnetic order. Its competing phases and elements may have used any of our builds. Put on one zero, their energies agreed within 0.13 meV per atom in nine of ten, but about one magnetic run in fifty ended in another state."}, "notes": ["The moments are spins alone, and a site's is that within a sphere whose radius is about 0.4 of its atom's shortest bond.", "A label such as Ni1 counts that element's sites, in the structure's order.", "The values with spin–orbit coupling rest on a further run, with no atom moved and the spins started along c. All the others leave it out.", "Moments that are too large can reverse the polarisation's sign, as they do in iron.", "In our tests r²SCAN made most magnetic metals' net moments too large, a few by over half. A weak moment can be several times too large, and even a large one may not be real."], "caution": "Some of these results are doubtful; see the notes after them.", "structure": {"cell": {"a": 3.708, "b": 3.859, "c": 15.228}, "sites": [["Ni", "2a", 0, 0, 0], ["Ni", "4j", 0.5, 0, 0.376], ["Pd", "2c", 0.5, 0.5, 0], ["Pd", "4j", 0.5, 0, 0.1197], ["Pt", "4i", 0, 0, 0.2523]], "relaxed_in": "r²SCAN", "starting_structure": "a calculated one from the Alexandria database"}, "values": {"magnetic_order": "ferromagnetic", "kind_of_order_is_decided_in_this_method": true, "net_moment_μB_per_formula_unit": 4.45, "magnetisation_T": 0.48, "site_moments_μB": {"Ni1": 1.08, "Ni2": 1.03, "Pd1": 0.35, "Pd2": 0.32, "Pt": 0.31}, "spin_polarisation_at_fermi_level_percent": -76, "with_spin_orbit": {"sizes_of_spin_moments_μB": {"Ni": 1.04, "Pd": 0.33, "Pt": 0.32}, "net_spin_moment_μB_per_formula_unit": 4.45}, "without_it_on_the_same_k_points": {"sizes_of_spin_moments_μB": {"Ni": 1.06, "Pd": 0.35, "Pt": 0.34}, "net_spin_moment_μB_per_formula_unit": 4.62}, "list_of_orders": [{"order": "parallel spins", "energy_meV_per_magnetic_atom": 0}, {"order": "spins opposed in none of the Ni1–Ni2 pairs at 2.70 Å, none of the Ni1–Ni1 pairs at 3.70 Å, none of the Ni2–Ni2 pairs at 3.78 Å and all at 4.68 Å", "energy_meV_per_magnetic_atom": 31}, {"order": "spins opposed in none of the Ni1–Ni2 pairs at 2.70 Å, all of the Ni1–Ni1 pairs at 3.70 Å, none of the Ni2–Ni2 pairs at 3.78 Å and half at 4.68 Å", "energy_meV_per_magnetic_atom": 41}, {"order": "spins opposed in all of the Ni1–Ni2 pairs at 2.70 Å, all of the Ni1–Ni1 pairs at 3.70 Å, none of the Ni2–Ni2 pairs at 3.78 Å and half at 4.68 Å", "energy_meV_per_magnetic_atom": 63}]}, "ground_state": {"method": "r²SCAN", "program": "dft", "energy_above_hull_meV_per_atom": 68}, "notes_on_the_results": {"notes": ["By their coarse meshes of k-points, the list's energies can be several meV off.", "The polarisation is averaged over about 0.1 eV, and is negative since it favours the minority spin.", "This is the lowest state found from 13 collinear starts. The list's distances and energies, per Ni, are from rougher runs with fewer k-points, on the structure relaxed from parallel spins. With the two compared states relaxed and with the full k-points, the best other state lies 32 meV per Ni higher. The list leaves out further states, from +52 up."]}}